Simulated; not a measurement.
{"formula": "Ag14AuBi", "space_group": "Amm2", "property": "orbital make-up of the electronic states", "method": {"name": "r²SCAN, with Löwdin's projections of the states", "program": "our DFT code", "known_error": "In our tests on 61 crystals, our DFT code and VASP agreed within 0.05 eV on a centre and 1 point on a share nine times in ten, but another choice of orbitals often changes a share by 10 to 60% of itself, and typically moves a centre by 0.1 eV, or by 0.3 for an early metal's d and 0.7 for a metal's p."}, "notes": ["Our DFT code projects the states on free atoms' orbitals, made orthogonal by Löwdin's method, and our own script averages over energy, so counts and shares are approximate.", "A shell's centre is the mean energy of the middle 80% of its filled states, over all its element's atoms, and its marks are the means around their 10% and 90% points. Its count includes its share of the bonds, so a formally empty shell has one too.", "Energies are from the Fermi level, and states are counted down to −12 eV, or −17 for Bi 6s and Bi 6p. A shell may have gaps between its marks, so its centre is a mean and needn't be a level. Weight in a distant band can pull a mark far out, and the centre too.", "Densities of states are of both spins, and are converged to about 5%, except beside narrow peaks and in dips. Those at the Fermi level are averaged over about 0.1 eV, so beside a steep edge they take in its tail.", "These states are calculated without spin–orbit coupling, which would split Au 5d and Bi 6p."], "caution": "Some of these results are doubtful; see the notes after them.", "structure": {"cell": {"a": 9.609, "b": 5.902, "c": 10.217}, "sites": [["Ag", "2a", 0, 0, 0], ["Ag", "2a", 0, 0, 0.5018], ["Ag", "4c", 0.24, 0, 0.164], ["Ag", "4c", 0.2502, 0, 0.6672], ["Ag", "4d", 0, 0.2477, 0.7497], ["Ag", "4e", 0.5, 0.2485, 0.08], ["Ag", "8f", 0.2407, 0.2459, 0.9188], ["Au", "2b", 0.5, 0, 0.8312], ["Bi", "2b", 0.5, 0, 0.3298]], "relaxed_in": "r²SCAN", "starting_structure": "a calculated one from the Alexandria database"}, "values": {"filled_shells": {"Ag 4d": {"electrons_per_atom": 9.9, "centre_eV": -4.72, "lower_mark_eV": -6.1, "upper_mark_eV": -3.4}, "Au 5d": {"electrons_per_atom": 9.7, "centre_eV": -4.49, "lower_mark_eV": -6.1, "upper_mark_eV": -3.1}, "Bi 6s": {"electrons_per_atom": 1.9, "centre_eV": -11.22, "lower_mark_eV": -12.4, "upper_mark_eV": -3.1}, "Bi 6p": {"electrons_per_atom": 3.7, "centre_eV": -3.81, "lower_mark_eV": -6.8, "upper_mark_eV": -0.7}}, "states_at_the_fermi_level_per_eV_per_atom": 0.28, "mean_states_per_eV_per_atom_in_ranges_from_the_fermi_level": {"−1.5 to 0 eV": 0.26, "−0.3 to 0 eV": 0.31, "0 to 0.3 eV": 0.25, "0 to 1.5 eV": 0.26}, "shares_at_the_fermi_level_percent": {"Ag 4d": 12, "Bi 6p": 11, "Au 5d": 2, "Bi 6s": 1, "the rest": 74}, "states_at_the_fermi_level_per_eV_per_atom_of_its_element": {"Ag 4d": 0.039, "Au 5d": 0.081, "Bi 6s": 0.052, "Bi 6p": 0.52}}, "ground_state": {"method": "r²SCAN", "program": "our DFT code", "energy_above_hull_meV_per_atom": 45, "magnetic_order": "none"}, "notes_on_the_results": {"notes": ["Within 1.5 eV of the Fermi level the density of states, per eV and atom and averaged over about 0.1 eV, is highest (0.31) at −0.20 eV. Within 1.5 eV of the Fermi level it is lowest (0.21) at −1.00 eV.", "The rest of the states lies in shells that aren't named, such as most elements' outer s, or in no orbital, as between the atoms. At the Fermi level it is so large that the named shells are a poor description. Most metals' empty p shells aren't projected on, so their neighbours' counts and shares take in part of that weight."]}, "run_times": {"this_property": ["Our DFT code, r²SCAN single point with density of states (16 atoms, 196 k-points, 1,183-point k-mesh for the density of states): 3.1 min on 16 vCPUs (Intel Xeon)."]}}